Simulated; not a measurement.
{"formula": "Sr3SmRhO6", "space_group": "R-3c", "property": "barrier to an ion's migration", "of": {"ion": "Sr", "charge": 2, "mechanism": "vacancy", "path": "the easiest"}, "method": {"name": "r²SCAN in a supercell, on paths from nudged elastic bands in the learned potential PET-OMat", "program": "Our DFT code, with UPET 0.3.1 and ASE 3.30 for the paths", "known_error": "For doubly charged ions in crystals without moments we have compared only four barriers with measurements, which plain r²SCAN missed by 0.1 to 0.3 eV, three of them too low."}, "notes": ["The barrier is the least energy, above the lowest form of one isolated vacancy, at which the hops that were found join into an endless path. The energy to make the vacancy, its binding to other defects, and zero-point motion are left out.", "The supercell has 66 atoms and repeats every 9.8 Å, with the crystal's lattice held. The vacancy is made by removing Sr²⁺, against a uniform background charge, so no polaron goes with it.", "The potential's own figures and the size corrections come from structures that the learned potential PET-OMat relaxed and DFT didn't. The potential was trained on PBE, and has no notion of charge.", "Each energy has its own size correction, for the strain between the defect and its periodic copies, which the potential finds in a cell of 198 atoms. By a sum over point charges, the charge's interaction with its copies makes the barrier too high by about 0.8 eV divided by the static permittivity, which wasn't calculated.", "The search follows a limited number of forms and hops, and can miss a lower path.", "Fixed settings of the search for hops, unless a run says otherwise: BFGS relaxes the defect's forms to 0.015 eV/Å or for 150 steps, whichever comes first. Each hop is first relaxed halfway along, in up to 5 of the roomiest ways past the atoms in between. Only hops that may bear on a barrier, and a few more, get a band, by one of those ways. Another way gets one only if its middle lies below that band's top, so a lower way can be missed. A band starts with 5 to 9 images between its ends, and has springs of 1 eV/Å² and the improved tangent. FIRE moves it to 0.3 eV/Å or for 25 steps, and then, with its top image climbing and looser limits for the others, to 0.04 eV/Å or for 80 steps. A band that passes a resting place is split there. A top image that hasn't settled is then moved on its own, by BFGS. A hop is given up if its ends relax to other places, if over 0.12 eV/Å is left on its top image, or if an atom jumps over 2.2 Å between images. In a larger cell BFGS relaxes each form and saddle to 0.01 eV/Å or for 110 steps, with a saddle kept from moving along its unstable mode, or along its band if none is found. It counts as lost there if its fastest atom's distance to one of its 4 nearest neighbours changes by over 0.3 Å. Any band still running 120 minutes into the search is stopped, and so is any relaxation at 180 minutes.", "Fixed settings of the denser bands in PET-OMat: up to 12 hops that still have no saddle, and may decide the easiest path or the barrier that was asked for, get such bands from two starts, and keep the lower. Those have 7 to 35 images between their ends, whatever number the run has set, and springs of 5 eV/Å². FIRE moves them whole for up to 250 steps, and only then do their top images climb, by BFGS. They are given up 220 minutes into the search, and in this potential the search's other two limits on time are 180 minutes longer than usual.", "Fixed settings of DFT's correction of a hop: it takes up to 10 quasi-Newton steps, which start from the potential's force constants and move no atom over 0.2 Å. They end once the next is predicted to change the energy by under 0.02 eV, or 0.06 after the last that is allowed, and that change is added. A saddle whose first forces reach 0.15 eV/Å (rms) is also tested by a step off it, if any step is left.", "The remaining notes are on the crystal's structure and ground state.", "Sm is calculated as trivalent, with its 4f electrons held in the core, so their moment and levels are left out. Its PAW file is pslibrary's, regenerated with an added f projector that was set by agreement with VASP.", "Sm's empty 4f level may really lie below the conduction band, and narrow the gap.", "The gap in r²SCAN is usually too narrow, unless a real 4f level lies inside it."], "caution": "Some of these results are doubtful; see the notes after them.", "structure": {"cell": {"a": 9.808, "c": 11.466}, "sites": [["Sr", "18e", 0.3698, 0, 0.25], ["Sm", "6a", 0, 0, 0.25], ["Rh", "6b", 0, 0, 0], ["O", "36f", 0.0235, 0.1816, 0.3908]], "relaxed_in": "r²SCAN", "starting_structure": "a calculated one from the Materials Project"}, "values": {"barrier_eV": 1.72, "path_crosses_the_crystal": "in all three directions", "hops_calculated_in_DFT": [{"between": "two Sr sites", "length_Å": 3.65, "saddle_above_the_lowest_form_eV": 1.72}], "neighbours_of_the_moving_ion": {"at_the_limiting_saddle": "4 O at 2.27 to 2.61 Å and 1 Rh at 2.92 Å", "nearest_other_atom_there": "Sm at 3.16 Å", "nearest_O_there_had_they_not_moved": "1.82 to 2.75 Å", "nearest_O_when_it_is_on_its_lattice_site": "8 at 2.55 to 2.74 Å"}, "size_correction_in_the_barrier_eV": -0.1, "by_the_learned_potential_alone": {"barrier_eV": 1.75, "energies_along_the_limiting_hop_without_size_correction_eV": [0.0, 0.26, 0.85, 1.51, 1.85, 1.56, 0.9, 0.26, 0.0], "limiting_hop_bows_by_Å": 0.2}}, "ground_state": {"method": "r²SCAN", "program": "our DFT code", "energy_above_hull_meV_per_atom": 0, "magnetic_order_without_4f_moments": "none"}, "notes_on_the_results": {"notes": ["On the potential's vacancy and saddle, r²SCAN found forces of 0.19 eV/Å (rms). Relaxing them in r²SCAN moved atoms by up to 0.04 Å. That took 1 step for the vacancy and 1 step for the saddle.", "Of 3 candidate hops, the potential has a finished band for 2. With no correction for the cell's size, it has the limiting hop's top at 1.85 eV. The lowest hop that this calculation left to the potential is one of 3.87 Å, with its top at 2.38 eV. Those with no finished band include one of 4.15 Å, whose roughly relaxed middle lies at 4.36 eV.", "To the potential this lattice is squeezed, with a mean pressure of 2.8 GPa, which can shift its own values.", "In the supercell the potential has 1.85 eV for the saddle that limits its own easiest path, and on the same structures, with no atom moved, a second potential, MACE-MPA-0, has 1.85 eV."]}, "run_times": {"this_property": ["The learned potential PET-OMat, relaxations and nudged elastic bands for a vacancy's hops, then single points of the smaller cell in MACE-MPA-0 (65 atoms, at least 2 paths, minima and saddles relaxed again with 197 atoms): 68 s on 16 vCPUs (AMD EPYC).", "The learned potential PET-OMat, finite-difference Hessian to precondition DFT's steps, 2 runs (65 atoms): 34 to 35 s each on 4 vCPUs (AMD EPYC).", "Our DFT code, r²SCAN single point, 5 runs (65 atoms, 1 k-point, charged cell): 17 to 41 s each on 4 vCPUs (Intel Xeon), summing to 2.2 min.", "Together these used 32 vCPU-minutes."]}}